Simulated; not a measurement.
{"material": "ZrO2 with Al on 6.25% of the cation sites and F on 3.12% of the anion sites, stress-free", "series": ["Fluorite oxides with 2 Al on cation sites and 2 F on anion sites, in a cell of 32 formula units, stress-free: the host changes", "ZrO2 with n Al on cation sites and n F on anion sites, in a cell of 32 formula units, stress-free: the number n changes", "ZrO2 with 2 X on cation sites and 2 F on anion sites, in a cell of 32 formula units, stress-free: the element X changes", "ZrO2 with 2 Al on cation sites and 2 X on anion sites, in a cell of 32 formula units, stress-free: the element X changes"], "method": "Plane-wave PAW DFT in our DFT code, with static nuclei, in a neutral periodic cell of 32 formula units, Zr30Al2O62F2. Structures were searched with the learned potential PET-MAD, which also proposed the steps, and relaxed on r²SCAN+rVV10's forces at the k-point (¼, ¼, ¼). Values in r²SCAN, PBEsol and LDA are each relaxed again in that functional, on its own lattice, and HSE06's are single points on the r²SCAN+rVV10 structures. Energies, gaps and charges are taken on four k-points that include Γ, after a search for lower electronic states, which also tries spin in the main method, and in the others if the gap is narrow. A gap is between the last filled and the first empty level there, a defect's included. The smooth cutoff is centred at 570 eV, or 510 eV in HSE06. The cell's edges are free and its angles held, but for the monoclinic phase's own. The polar phase's long axis is a, its polar and spacer layers alternate along b, and its polar axis is c. Space groups are those of the pure oxides. Each phase was tested for a plateau by relaxing its atoms further, towards 0.001 eV/Å, and then its cell if they moved, and any fall of over 0.5 meV per formula unit was kept. The cations are in one fixed quasi-random arrangement. Coordinations are Hoppe's effective ones, with their weighted bond lengths. PET-MAD tried each compensating vacancy or guest anion on each site in turn, separately in each stress-free phase. The search for the tetragonal phase leans against forms in which Hf and Zr lose their eighth bond, and of two searches for a sevenfold phase, one that keeps it whole is preferred to one that half collapses. Two cells' levels are lined up by the mean electrostatic potential at their O atoms. There is no vibrational, surface or interface energy.", "known_errors": ["The checks against measurements give mean differences, for r²SCAN+rVV10 unless another method is named. Our marks were set beforehand. A value's is in brackets, and changes between compositions or stresses have to be within 50% of their size, with 80% going the right way.", "The polar phase's lattice constants, against measured ones of HfO2 with Ce, Y or Zr and of ZrO2: 0.6% off on 16 values (mark 1%). This met our marks.", "The HSE06 gap, against a film of Hf0.5Zr0.5O2: 6% too high on 1 value (mark 10%). This met our marks.", "The tetragonal phase's energy over the monoclinic's at 0 K, against the heats of that change in hot HfO2 and ZrO2: 28% too high on 2 values (mark 30%); the change is 98% off. This missed our marks.", "Whether the dopants with which one lab found a high remanent polarisation (Y, La, Sr, Ba, Nd, Sm and Er) favour polar over monoclinic HfO2, at 6.25%, more than those with a low one (Al, Ga, In, Mg, Co and Ni): 42 of 42 pairs go the right way. This met our marks. The order within either group wasn't tested.", "Which way HfO2's phases move with more Y, Sr, Ba, Mg or Ce, against experiment: 5 of 6 go the right way. This met our marks. The wrong one is Mg's.", "Other dopants weren't checked, nor the effects of vacancies or strain.", "VASP's r²SCAN+rVV10 differs by 6% on 23 energies (of 36 meV per formula unit on average).", "In undoped crystals, on 33 energies (of 47 meV per formula unit on average), the differences from the RPA are 6% for r²SCAN+rVV10, 33% for r²SCAN, 13% for PBEsol, 35% for LDA and 50% for HSE06.", "A doped cell's stress-free phases are searched twice, the second time harder. So a lower form may remain.", "Another quasi-random arrangement of the dopants changed 84 energies between phases by 24% on average, and 28 meV per formula unit at most."], "energy_over_the_polar_phase_meV_per_formula_unit": {"monoclinic (P2₁/c)": {"r²SCAN+rVV10": -32.6, "r²SCAN": -47.3, "PBEsol": -49.7, "LDA": -37.4, "HSE06": -60.4, "methods_agree_on_the_sign": "yes"}, "antipolar orthorhombic (Pbca)": {"r²SCAN+rVV10": 4.4, "r²SCAN": 11.3, "PBEsol": 5.5, "LDA": 1.2, "HSE06": 15.5, "methods_agree_on_the_sign": "too close to tell"}, "tetragonal (P4₂/nmc)": {"r²SCAN+rVV10": 1.7, "r²SCAN": 5.2, "PBEsol": 3.3, "LDA": -9.5, "HSE06": 7.1, "methods_agree_on_the_sign": "no"}}, "lowest_of_these": {"r²SCAN+rVV10": "monoclinic", "r²SCAN": "monoclinic", "PBEsol": "monoclinic", "LDA": "monoclinic", "HSE06": "monoclinic"}, "r²SCAN+rVV10_over_the_polar_phase_in_two_other_quasi_random_arrangements_searched_once_meV_per_formula_unit": [{"monoclinic": -25.6, "antipolar": -1.6, "tetragonal": 13.9}, {"monoclinic": -34.6, "antipolar": 5.1, "tetragonal": -0.6}], "changes": {"from": "ZrO2, stress-free", "the monoclinic (P2₁/c) phase's energy over the polar phase's, in meV per formula unit": {"r²SCAN+rVV10": 1.6, "r²SCAN": 3.1, "PBEsol": 3.0, "LDA": 2.1, "HSE06": 2.3, "methods_agree_on_the_sign": "too close to tell"}, "the antipolar orthorhombic (Pbca) phase's energy over the polar phase's, in meV per formula unit": {"r²SCAN+rVV10": 18.2, "r²SCAN": 21.3, "PBEsol": 16.7, "LDA": 14.4, "HSE06": 22.9, "methods_agree_on_the_sign": "yes"}, "the tetragonal (P4₂/nmc) phase's energy over the polar phase's, in meV per formula unit": {"r²SCAN+rVV10": -25.1, "r²SCAN": -25.2, "PBEsol": -22.7, "LDA": -19.6, "HSE06": -24.6, "methods_agree_on_the_sign": "yes"}, "the polar phase's gap, in eV": {"r²SCAN+rVV10": 0.04, "r²SCAN": 0.06, "PBEsol": 0.04, "LDA": 0.01, "HSE06": 0.05, "methods_agree_on_the_sign": "too close to tell"}, "the polar phase's last filled and first empty levels, in eV": {"HSE06": [-0.03, 0.02]}}, "phases": {"polar orthorhombic (Pca2₁)": {"search": "PET-MAD relaxed 171 starts, of which 171 kept this phase, and r²SCAN+rVV10 refined 18.", "r²SCAN+rVV10": {"a_b_c_A": [5.278, 5.042, 5.072], "volume_per_cation_site_A3": 33.74, "by_element": {"Al": {"coordination": 5.0, "bond_A": 1.903, "bader_charge_e": 2.6}, "Zr": {"coordination": 6.6, "bond_A": 2.137, "bader_charge_e": 2.69}, "O": {"coordination": 3.3, "bond_A": 2.12, "bader_charge_e": -1.36}, "F": {"coordination": 2.1, "bond_A": 2.106, "bader_charge_e": -0.84}}, "mean_anion_shifts_from_fluorite_A": {"tetragonal_along_a": 0.377, "polar_along_c": 0.248, "antipolar_along_c": 0.255}, "rms_shift_from_the_pure_phase_A": 0.13}, "r²SCAN": {"a_b_c_A": [5.299, 5.053, 5.085]}, "PBEsol": {"a_b_c_A": [5.262, 5.033, 5.061]}, "LDA": {"a_b_c_A": [5.212, 4.999, 5.021]}, "gap_eV": {"r²SCAN+rVV10": 4.44, "r²SCAN": 4.46, "PBEsol": 3.91, "LDA": 3.91, "HSE06": 5.57}, "lowest_sites_found": [{"what": "F", "bonded_sites": ["Al", "Zr", "Zr"], "nearest_dopant_A": 2.1}, {"what": "F", "bonded_sites": ["Al", "Zr", "Zr"], "nearest_dopant_A": 2.0}]}, "monoclinic (P2₁/c)": {"search": "PET-MAD relaxed 171 starts, of which 171 kept this phase, and r²SCAN+rVV10 refined 18.", "r²SCAN+rVV10": {"a_b_c_A": [5.329, 5.126, 5.165], "angles_deg": [90.0, 90.0, 98.9], "volume_per_cation_site_A3": 34.85, "by_element": {"Al": {"coordination": 5.7, "bond_A": 1.938, "bader_charge_e": 2.6}, "Zr": {"coordination": 6.6, "bond_A": 2.134, "bader_charge_e": 2.68}, "O": {"coordination": 3.3, "bond_A": 2.12, "bader_charge_e": -1.35}, "F": {"coordination": 2.4, "bond_A": 2.118, "bader_charge_e": -0.86}}}, "r²SCAN": {"a_b_c_A": [5.352, 5.143, 5.167], "angles_deg": [90.0, 90.0, 99.0]}, "PBEsol": {"a_b_c_A": [5.312, 5.118, 5.162], "angles_deg": [90.0, 90.0, 99.3]}, "LDA": {"a_b_c_A": [5.258, 5.076, 5.132], "angles_deg": [90.0, 90.0, 99.2]}, "gap_eV": {"r²SCAN+rVV10": 4.14, "r²SCAN": 4.2, "PBEsol": 3.59, "LDA": 3.57, "HSE06": 5.22}, "last_filled_and_first_empty_levels'_shifts_from_the_polar_phase_eV": {"HSE06": [0.1, -0.25]}, "lowest_sites_found": [{"what": "F", "bonded_sites": ["Al", "Zr", "Zr"], "nearest_dopant_A": 2.1}, {"what": "F", "bonded_sites": ["Al", "Zr", "Zr"], "nearest_dopant_A": 2.0}]}, "antipolar orthorhombic (Pbca)": {"search": "PET-MAD relaxed 171 starts, of which 171 kept this phase, and r²SCAN+rVV10 refined 18.", "r²SCAN+rVV10": {"a_b_c_A": [5.225, 5.021, 5.074], "volume_per_cation_site_A3": 33.28, "by_element": {"Al": {"coordination": 5.8, "bond_A": 1.956, "bader_charge_e": 2.6}, "Zr": {"coordination": 6.8, "bond_A": 2.145, "bader_charge_e": 2.69}, "O": {"coordination": 3.4, "bond_A": 2.131, "bader_charge_e": -1.36}, "F": {"coordination": 1.6, "bond_A": 1.979, "bader_charge_e": -0.87}}}, "r²SCAN": {"a_b_c_A": [5.234, 5.034, 5.088]}, "PBEsol": {"a_b_c_A": [5.215, 5.012, 5.063]}, "LDA": {"a_b_c_A": [5.176, 4.975, 5.021]}, "gap_eV": {"r²SCAN+rVV10": 4.15, "r²SCAN": 4.14, "PBEsol": 3.64, "LDA": 3.65, "HSE06": 5.28}, "last_filled_and_first_empty_levels'_shifts_from_the_polar_phase_eV": {"HSE06": [0.08, -0.2]}, "lowest_sites_found": [{"what": "F", "bonded_sites": ["Al", "Zr", "Zr"], "nearest_dopant_A": 2.0}, {"what": "F", "bonded_sites": ["Al", "Zr", "Zr"], "nearest_dopant_A": 2.0}]}, "tetragonal (P4₂/nmc)": {"search": "PET-MAD relaxed 171 starts, of which 171 kept this phase, and r²SCAN+rVV10 refined 18.", "r²SCAN+rVV10": {"a_b_c_A": [5.209, 5.071, 5.067], "volume_per_cation_site_A3": 33.46, "by_element": {"Al": {"coordination": 4.5, "bond_A": 1.85, "bader_charge_e": 2.6}, "Zr": {"coordination": 6.5, "bond_A": 2.143, "bader_charge_e": 2.69}, "O": {"coordination": 3.2, "bond_A": 2.118, "bader_charge_e": -1.36}, "F": {"coordination": 1.8, "bond_A": 2.06, "bader_charge_e": -0.84}}, "rms_shift_from_the_pure_phase_A": 0.19, "share_of_Hf_and_Zr_with_eight_bonds_of_those_that_vacancies_allow": 0.87}, "r²SCAN": {"a_b_c_A": [5.233, 5.083, 5.077]}, "PBEsol": {"a_b_c_A": [5.189, 5.06, 5.056]}, "LDA": {"a_b_c_A": [5.121, 5.022, 5.021]}, "gap_eV": {"r²SCAN+rVV10": 4.61, "r²SCAN": 4.62, "PBEsol": 4.09, "LDA": 4.08, "HSE06": 5.76}, "last_filled_and_first_empty_levels'_shifts_from_the_polar_phase_eV": {"HSE06": [-0.09, 0.11]}, "lowest_sites_found": [{"what": "F", "bonded_sites": ["Al", "Zr", "Zr", "Zr"], "nearest_dopant_A": 2.1}, {"what": "F", "bonded_sites": ["Zr", "Zr", "Zr", "Zr"], "nearest_dopant_A": 4.1}]}, "non-polar orthorhombic (Pbcn)": {"search": "PET-MAD relaxed 339 starts, of which 143 kept this phase, and r²SCAN+rVV10 refined 18.", "not_found": "In r²SCAN+rVV10 it relaxed to a structure nearer to the tetragonal phase. It ended 0.20 Å rms from the pure tetragonal phase, with 0 atoms over 0.7 Å from its sites, and 9% of the way to the polar phase. That end lies at +8.3 meV per formula unit from the polar phase."}}, "r²SCAN+rVV10_structure_of_the_polar_phase": {"cell_A": [[10.557, 0.0, 0.0], [0.0, 10.084, 0.0], [0.0, 0.0, 10.143]], "fractional_positions": {"Al": "0.0046 0.0050 0.0095; 0.2088 0.5097 0.2741", "Zr": "0.0136 0.0091 0.4994; 0.9882 0.2420 0.2462; 0.9844 0.2374 0.7580; 0.0223 0.5076 0.0077; 0.0101 0.5057 0.5036; 0.9943 0.7504 0.2486; 0.9859 0.7467 0.7542; 0.2352 0.0107 0.2462; 0.2357 0.0075 0.7426; 0.2594 0.2375 0.9954; 0.2639 0.2436 0.4992; 0.2318 0.5079 0.7460; 0.2741 0.7276 0.0055; 0.2621 0.7355 0.4906; 0.5113 0.0059 0.0013; 0.5138 0.0061 0.4980; 0.4939 0.2445 0.2544; 0.4842 0.2444 0.7499; 0.5211 0.5083 0.9937; 0.5130 0.5080 0.4948; 0.4877 0.7417 0.2471; 0.4831 0.7409 0.7439; 0.7391 0.0084 0.2464; 0.7325 0.0093 0.7498; 0.7649 0.2425 0.9989; 0.7670 0.2425 0.5001; 0.7403 0.5098 0.2493; 0.7370 0.5122 0.7476; 0.7717 0.7482 0.9993; 0.7650 0.7433 0.4987", "O": "0.1438 0.1563 0.1356; 0.1144 0.1422 0.3798; 0.1358 0.1459 0.6310; 0.0999 0.1162 0.8902; 0.0731 0.4131 0.1885; 0.1831 0.4093 0.4283; 0.0657 0.4070 0.6795; 0.1811 0.4019 0.9225; 0.1560 0.6331 0.1372; 0.1092 0.6358 0.3763; 0.1334 0.6448 0.6265; 0.1177 0.6441 0.8817; 0.0733 0.9108 0.1519; 0.1752 0.8994 0.4103; 0.0706 0.9075 0.6716; 0.3884 0.1267 0.1252; 0.3645 0.1063 0.3742; 0.3846 0.1060 0.6253; 0.3546 0.1055 0.8753; 0.4329 0.3384 0.4289; 0.3169 0.3413 0.6782; 0.4304 0.3403 0.9321; 0.4075 0.6229 0.1095; 0.3514 0.6018 0.3561; 0.3822 0.6058 0.6157; 0.3672 0.6020 0.8678; 0.3264 0.8551 0.1636; 0.4293 0.8382 0.4244; 0.3166 0.8423 0.6685; 0.4305 0.8447 0.9167; 0.6401 0.1439 0.1264; 0.6157 0.1425 0.3748; 0.6341 0.1447 0.6248; 0.6044 0.1408 0.8766; 0.5681 0.4092 0.1755; 0.6807 0.4065 0.4245; 0.5666 0.4108 0.6769; 0.6854 0.4086 0.9224; 0.6490 0.6418 0.1227; 0.6125 0.6418 0.3722; 0.6340 0.6430 0.6206; 0.6171 0.6473 0.8711; 0.5708 0.9095 0.1758; 0.6812 0.9084 0.4247; 0.5673 0.9071 0.6731; 0.6814 0.9113 0.9292; 0.8952 0.1028 0.1132; 0.8655 0.1080 0.3708; 0.8860 0.1071 0.6230; 0.8501 0.1206 0.8664; 0.8216 0.3419 0.1766; 0.9319 0.3411 0.4262; 0.8199 0.3445 0.6756; 0.9362 0.3442 0.9326; 0.8983 0.6138 0.1276; 0.8628 0.6084 0.3770; 0.8848 0.6104 0.6275; 0.8678 0.6127 0.8774; 0.8228 0.8428 0.1789; 0.9316 0.8446 0.4236; 0.8185 0.8433 0.6768; 0.9373 0.8611 0.9258", "F": "0.1890 0.8925 0.9144; 0.3114 0.3745 0.1877"}}, "run_times": ["one phase's search with PET-MAD, and its r²SCAN+rVV10 relaxations in our DFT code, 20 runs (96 atoms): 571 to 5,840 s each on 8 vCPUs (AMD EPYC, Intel Xeon).", "tighter r²SCAN+rVV10 relaxations of the phases in our DFT code, 12 runs (96 atoms): 45 to 197 s each on 8 vCPUs (AMD EPYC, Intel Xeon).", "r²SCAN+rVV10 single points in our DFT code, with a search for lower electronic states and Bader charges (96 atoms): 2,311 s on 16 vCPUs (Intel Xeon).", "the phases, bands and saddle relaxed again in r²SCAN, in our DFT code, with steps from PET-MAD (96 atoms): 2,577 s on 8 vCPUs (Intel Xeon).", "tighter r²SCAN relaxations of the phases in our DFT code (96 atoms): 262 s on 8 vCPUs (Intel Xeon).", "r²SCAN single points in our DFT code, with a search for lower electronic states (96 atoms): 758 s on 16 vCPUs (Intel Xeon).", "the phases, bands and saddle relaxed again in PBEsol, in our DFT code, with steps from PET-MAD (96 atoms): 1,049 s on 8 vCPUs (Intel Xeon).", "tighter PBEsol relaxations of the phases in our DFT code (96 atoms): 369 s on 8 vCPUs (Intel Xeon).", "PBEsol single points in our DFT code, with a search for lower electronic states (96 atoms): 82 s on 16 vCPUs (Intel Xeon).", "the phases, bands and saddle relaxed again in LDA, in our DFT code, with steps from PET-MAD (96 atoms): 2,939 s on 8 vCPUs (Intel Xeon).", "tighter LDA relaxations of the phases in our DFT code (96 atoms): 131 s on 8 vCPUs (Intel Xeon).", "LDA single points in our DFT code, with a search for lower electronic states (96 atoms): 204 s on 16 vCPUs (Intel Xeon).", "HSE06 single points in our DFT code, with a search for lower electronic states (96 atoms): 1,504 s on 16 vCPUs (AMD EPYC).", "r²SCAN+rVV10 single points in our DFT code, with a search for lower electronic states, 2 runs (96 atoms): 185 to 206 s each on 16 vCPUs (Intel Xeon).", "HSE06 single points in our DFT code, with a search for lower electronic states (96 atoms): 12 s on one H100."]}